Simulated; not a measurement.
{"formula": "TiMnSb", "space_group": "Pnma", "property": "electric field gradients and quadrupole couplings", "method": {"name": "r²SCAN", "program": "dft", "known_error": "In our tests on 74 crystals, none a known magnet or with a U, 83 quadrupole couplings lay typically 10% from the measured ones, but small ones can be far off, and in four salts with nearly degenerate d orbitals Fe's Mössbauer splittings were mostly 1.6 to 3 times too large."}, "notes": ["The gradients are for atoms at rest. Vzz is the tensor's principal value of largest size. A coupling is the size of eQVzz/h, for the isotope's tabulated quadrupole moment Q (Stone, IAEA, INDC(NDS)-0833, 2021).", "Spin–orbit coupling is left out, which can move the gradients at and beside Sb. In our tests it moved some heavy elements' by next to nothing, and Bi's in Bi₂Se₃ by over half.", "The gradients are those of the magnetic state, whose order, uneven filling of the orbitals or slight distortion can give a site a gradient or an asymmetry that the structure's symmetry forbids. Where it makes a site's atoms differ, the largest is given. An NQR line leaves out the hyperfine field of that order, which would split it.", "The remaining notes are on the crystal's structure and ground state.", "r²SCAN can give a metal moments that are too large, or that the real one lacks, and can choose the wrong order.", "r²SCAN's large moments on Mn made several metals' volumes over 5% too large in our tests."], "caution": "Some of these results are doubtful; see the notes after them.", "structure": {"cell": {"a": 6.859, "b": 3.99, "c": 8.043}, "sites": [["Ti", "4c", 0.0577, 0.25, 0.2185], ["Mn", "4c", 0.1217, 0.25, 0.5701], ["Sb", "4c", 0.2192, 0.25, 0.8908]], "relaxed_in": "r²SCAN", "starting_structure": "a guess, made by putting other elements into a known structure and scaling its cell"}, "values": {"sites": {"Ti": {"Vzz_1e21_V_per_m2": -2.36, "asymmetry": 0.09, "isotope": "49Ti", "quadrupole_coupling_size_MHz": 14.1, "highest_NQR_line_MHz": 3.02}, "Mn": {"Vzz_1e21_V_per_m2": 1.94, "asymmetry": 0.67, "isotope": "55Mn", "quadrupole_coupling_size_MHz": 15.5, "highest_NQR_line_MHz": 4.33}, "Sb": {"Vzz_1e21_V_per_m2": 6.68, "asymmetry": 0.27, "Vzz_axis": "at 43° to its shortest bond (to Mn)", "isotope": "121Sb", "quadrupole_coupling_size_MHz": 87.7, "highest_NQR_line_MHz": 25.9}}}, "ground_state": {"method": "r²SCAN", "program": "dft", "energy_above_hull_meV_per_atom": 17, "magnetic_order": "ferrimagnetic"}, "notes_on_the_results": {"notes": ["By Löwdin's projections, Sb's p orbital along the axis of Vzz holds 1.32 electrons, and the two across it 1.37 each on average. These counts move charge from anions to cations, so they compare only between sites with like neighbours, and to about 0.03 electron. In our tests an imbalance of under 0.2 electron followed the gradient poorly.", "At Ti and Mn, a coarser mesh of k-points may change the gradient by up to a quarter, or by 0.04 × 10²¹ V/m² where it is small.", "The remaining notes are on the crystal's structure and ground state.", "The crystal lies 17 meV per atom above another structure of this formula, one from Alexandria in space group P4/nmm."]}, "run_times": {"this_property": ["r²SCAN single point with electric field gradients, 2 runs (12 atoms, spin-polarised): 61 s (400 k-points) and 1.7 min (840 k-points) on 16 vCPUs (Intel Xeon).", "r²SCAN single point (12 atoms, 400 k-points, spin-polarised): 65 s on 16 vCPUs (Intel Xeon).", "Together these used 61 vCPU-minutes."]}}